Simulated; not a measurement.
{"material": "Ho on CdS(0001)", "family": "semiconductors under one contact", "design": {"semiconductor": "CdS", "face": "(0001)", "contact": "Ho"}, "name": "Ho on CdS(0001)", "semiconductor": "CdS", "semiconductor_face": "(0001)", "contact": "Ho", "contact_structure": "hcp", "contact_space_group": "P6_3/mmc", "spin": "none, so any magnetic order is left out", "terminating_element": null, "segregated_element": null, "method": "Periodic cells of alternating semiconductor and contact, each with two interfaces and its own orientation of the contact, which takes the strain. The learned potential PET-MAD chose each cell's endings and arrangement. Our DFT code then relaxed all but the semiconductor's middle in r²SCAN (PAW, 480 eV). A barrier joins r²SCAN's Fermi level to the bulk's HSE06 band edges through the electrostatic potential in that middle, with spin–orbit coupling in the valence edge. It is the named face's, and the interface energy is the mean of that face's and the opposite one's. The interface energy is against the bulk semiconductor and the strained contact, whose strain energy is the learned potential's, at the chemical potentials given, which are in the middle of any range that is left free, and against the pure element for any added atoms. That with no reservoir has each cell at the potentials that favour it least, of those that the two crystals allow. A relaxation has settled once its forces are under 0.12 eV/Å and the next step promises under 0.03 eV, or once they are under 0.35 eV/Å and two steps have gained under 0.03 eV.", "check_against_measurements": {"summary": "The calculated electron barriers were compared with 84 published values, for cleanly laid metals and a few silicides on 16 semiconductors, and their difference between two semiconductors under one contact was 0.42 eV off (root mean square), or 0.38 eV without two partly finished cases. Diamond, SiC, GaN and ZnO were then set aside, as their barriers had been 0.6 to 1.2 eV off in separate checks of changing the contact, and on the other eleven it was 0.30 eV off, against 0.58 eV for predicting none, with barriers that were 0.16 eV too low on average, and nearly 0.4 eV on ZnS, ZnTe and CdTe. The difference between two contacts on one III–V crystal was worse than predicting none, and so was that between two nitrides or other such compounds on Si or Ge. On Ge, counting a later comparison, six of the seven contacts that were calculated under 0.35 eV measure 0.49 to 0.60. The ordered alloys, InAs, GaSb, AlSb, AlP, BP, BAs, BeTe, CdSe, the polar faces of CdS, compound contacts on any of these but Si and Ge, hole barriers, interface energies and the effect of changing the face are unchecked.", "properties": {"electron barrier": {"bar": "missed, with an error in a change of 0.42 eV, against a bar of 0.40 and 1.50 for predicting no change, once two partly finished cases are counted", "least_change_taken_as_resolved": "0.45 eV"}}, "failed": {"a barrier's change between two contacts on one III–V crystal": "an error in a change of 0.22 eV, against a bar of 0.40 and 0.17 for predicting no change", "a barrier's change between two nitrides or other such compounds on Si or Ge": "an error in a change of 0.36 eV, against a bar of 0.40 and 0.26 for predicting no change"}}, "known_limit": "Where our DFT code holds a lanthanide's 4f shell in the core, it uses pslibrary's PAW files with an added f projector. That projector was set by agreement with VASP, so a repeat in VASP isn't wholly independent.", "notes": ["on this polar face the barrier is rough, as the potential's slope in the semiconductor's middle is followed in a straight line to the face", "the 4f electrons of Ho are held in the core, as for a trivalent atom", "every interface is clean and at 0 K; the search lets the outer 3 to 4 Å of each crystal mix, which for a reactive metal can take up most or all of the contact, as that may be only 11 Å thick", "the search is short and can miss the lowest arrangement, and the barriers have no image lowering or band bending", "the k-mesh is shifted to leave out the zone's centre, so states at a band's very edge aren't sampled; a negative barrier means that the Fermi level lies in the band, and its size is rough", "VASP supplied the band edges' small steps from the k-mesh to the true extrema, and the spin–orbit shift", "the learned potential was given Y in place of Ho", "the search could add or remove outer atoms, so the element that meets the contact needn't be the one that usually ends this face"], "caution": "Some of these results are doubtful; see the notes after them.", "electron_barrier_eV": -0.46, "hole_barrier_eV": 2.62, "hse06_band_gap_eV": 2.16, "interface_energy_J_per_m2": -4.02, "interface_energy_with_no_reservoir_J_per_m2": -3.3, "values_are": "means over the cells", "cells_without_a_result": 0, "barrier_standard_error_eV": 0.14, "barrier_standard_error_is": "from the 0.14 eV by which such a contact's cells usually scatter", "chemical_potentials_against_the_elements_eV": {"Cd": -0.81, "S": -0.81, "Ho": 0.0}, "cells": [{"contact_face": "(0001)", "contact_strains_percent": [0.1, 0.1], "area_angstrom2": 45.2, "formula": "Cd21Ho23S26", "electron_barrier_eV": -0.46, "hole_barrier_eV": 2.62, "interface_energy_J_per_m2": -4.02, "rough_electron_barrier_at_the_opposite_face_eV": 0.32, "depth_of_the_deepest_atom_whose_bonding_differs_from_the_bulks_angstrom": 4.2, "k_mesh": [4, 4, 1], "largest_force_eV_per_angstrom": 0.093, "relaxation_settled": true, "thickest_mixed_layer_angstrom": 2.7, "contact_atoms": 23, "contact_atoms_over_3.6_angstrom_from_the_semiconductors": 8, "structure_from_the_learned_potential": {"lattice_angstrom": [[0.0, 7.223, 0.0], [-6.256, -3.612, 0.0], [-1.709, -3.325, 40.193]], "species": ["Ho", "Ho", "Ho", "Ho", "S", "S", "S", "Ho", "Ho", "Ho", "Ho", "S", "Cd", "Cd", "Cd", "S", "S", "S", "Cd", "Cd", "Cd", "S", "S", "S", "Cd", "Cd", "Cd", "S", "S", "S", "Cd", "Cd", "Cd", "S", "S", "S", "Cd", "Cd", "Cd", "S", "S", "S", "Cd", "Cd", "Cd", "Cd", "Cd", "S", "S", "S", "Cd", "Ho", "Ho", "Ho", "S", "S", "S", "S", "Ho", "Ho", "Ho", "Ho", "Ho", "Ho", "Ho", "Ho", "Ho", "Ho", "Ho", "Ho"], "cartesian_positions_angstrom": [[-4.15, 2.373, -17.173], [-4.154, -1.168, -17.122], [-1.039, 4.237, -17.166], [-1.083, 0.61, -17.133], [-3.125, -3.066, -15.416], [-0.014, 2.422, -15.406], [0.046, -1.178, -15.414], [-2.134, 2.28, -13.707], [-2.112, -1.157, -13.844], [-5.16, -2.951, -13.662], [-5.279, 0.636, -13.674], [-4.188, 2.413, -12.033], [-3.926, -0.874, -11.29], [-1.409, 4.22, -11.336], [-0.904, 0.281, -11.293], [-2.056, 3.639, -8.919], [-0.04, 0.022, -8.898], [-4.177, -0.035, -8.888], [-4.171, 2.417, -8.126], [-0.014, 2.413, -8.023], [-2.087, 6.016, -8.001], [-6.256, -1.204, -5.5], [-2.085, 6.019, -5.5], [-4.17, 2.408, -5.5], [-4.17, 0.0, -4.666], [0.0, 0.0, -4.666], [-2.085, 3.612, -4.666], [-4.17, 0.0, -2.112], [0.0, 0.0, -2.112], [-2.085, 3.612, -2.112], [-6.256, -1.204, -1.277], [-2.085, 6.019, -1.277], [-4.17, 2.408, -1.277], [-6.256, -1.204, 1.277], [-2.085, 6.019, 1.277], [-4.17, 2.408, 1.277], [-4.17, 0.0, 2.112], [0.0, 0.0, 2.112], [-2.085, 3.612, 2.112], [-4.17, 0.0, 4.666], [0.0, 0.0, 4.666], [-2.085, 3.612, 4.666], [-6.256, -1.204, 5.5], [-2.085, 6.019, 5.5], [-4.17, 2.408, 5.5], [-3.402, -0.799, 8.221], [-1.097, 5.145, 7.832], [0.22, 3.065, 8.13], [-3.446, 1.783, 8.106], [-0.085, -0.322, 9.464], [-3.835, 4.068, 9.856], [-1.468, 2.02, 9.881], [-4.897, 1.021, 10.558], [-1.882, -1.271, 11.29], [-4.386, -1.534, 12.247], [-0.853, 3.635, 12.047], [-2.644, 1.09, 12.196], [-5.718, 2.751, 12.575], [-3.31, 3.441, 13.372], [-0.322, 1.427, 13.659], [-3.455, -0.295, 14.475], [-0.372, 4.927, 14.556], [-1.71, -0.948, 17.36], [-4.834, -2.768, 16.906], [-1.772, 2.611, 16.849], [-4.885, 0.817, 17.432], [-0.678, 4.495, 20.241], [-3.788, 2.713, 20.073], [-0.646, 0.912, 20.053], [-3.794, -0.937, 20.152]]}, "structure_relaxed_in_r2scan": {"lattice_angstrom": [[0.0, 7.223, 0.0], [-6.256, -3.612, 0.0], [-1.716, -3.399, 39.984]], "species": ["Ho", "Ho", "Ho", "Ho", "S", "S", "S", "Ho", "Ho", "Ho", "Ho", "S", "Cd", "Cd", "Cd", "S", "S", "S", "Cd", "Cd", "Cd", "S", "S", "S", "Cd", "Cd", "Cd", "S", "S", "S", "Cd", "Cd", "Cd", "S", "S", "S", "Cd", "Cd", "Cd", "S", "S", "S", "Cd", "Cd", "Cd", "Cd", "Cd", "S", "S", "S", "Cd", "Ho", "Ho", "Ho", "S", "S", "S", "S", "Ho", "Ho", "Ho", "Ho", "Ho", "Ho", "Ho", "Ho", "Ho", "Ho", "Ho", "Ho"], "cartesian_positions_angstrom": [[-4.147, 2.391, -17.124], [-4.133, -1.171, -17.086], [-1.044, 4.261, -17.119], [-1.07, 0.613, -17.095], [-3.11, -3.058, -15.39], [0.01, 2.445, -15.384], [0.055, -1.189, -15.382], [-2.11, 2.301, -13.745], [-2.12, -1.136, -13.901], [-5.16, -2.966, -13.723], [-5.265, 0.631, -13.659], [-4.155, 2.417, -12.062], [-3.952, -1.018, -11.321], [-1.472, 4.262, -11.38], [-0.902, 0.308, -11.333], [-2.062, 3.629, -8.919], [-0.048, 0.014, -8.909], [-4.178, -0.05, -8.913], [-4.176, 2.401, -8.145], [-0.012, 2.41, -8.037], [-2.098, 6.01, -8.014], [-6.256, -1.204, -5.5], [-2.085, 6.019, -5.5], [-4.17, 2.408, -5.5], [-4.17, 0.0, -4.666], [0.0, 0.0, -4.666], [-2.085, 3.612, -4.666], [-4.17, 0.0, -2.112], [0.0, 0.0, -2.112], [-2.085, 3.612, -2.112], [-6.256, -1.204, -1.277], [-2.085, 6.019, -1.277], [-4.17, 2.408, -1.277], [-6.256, -1.204, 1.277], [-2.085, 6.019, 1.277], [-4.17, 2.408, 1.277], [-4.17, 0.0, 2.112], [0.0, 0.0, 2.112], [-2.085, 3.612, 2.112], [-4.17, 0.0, 4.666], [0.0, 0.0, 4.666], [-2.085, 3.612, 4.666], [-6.256, -1.204, 5.5], [-2.085, 6.019, 5.5], [-4.17, 2.408, 5.5], [-3.379, -0.736, 8.275], [-1.128, 5.103, 7.854], [0.223, 3.045, 8.19], [-3.46, 1.828, 8.088], [-0.115, -0.319, 9.476], [-3.857, 4.071, 9.845], [-1.523, 2.013, 9.877], [-4.915, 1.03, 10.618], [-1.884, -1.279, 11.29], [-4.392, -1.553, 12.231], [-0.874, 3.626, 12.04], [-2.646, 1.062, 12.213], [-5.741, 2.74, 12.576], [-3.333, 3.419, 13.361], [-0.333, 1.409, 13.651], [-3.453, -0.339, 14.452], [-0.408, 4.895, 14.526], [-1.668, -0.881, 17.335], [-4.799, -2.723, 16.881], [-1.757, 2.644, 16.836], [-4.853, 0.858, 17.363], [-0.68, 4.495, 20.083], [-3.79, 2.729, 19.924], [-0.63, 0.915, 19.917], [-3.778, -0.92, 20.028]]}}], "notes_on_the_results": {"notes": ["in cell 1 the two interfaces together are rich in the semiconductor's anions, as the search could choose among a face's endings and add atoms; a real contact with fewer to draw on could have another barrier", "at electron barriers under 0.18 eV the Fermi level is inside r²SCAN's own conduction band, whose electrons may hold the barrier up", "in its cell the two crystals have mixed, so the interface isn't abrupt: the barrier there is that of the mixed layer found, and not of the contact's own crystal and face, and the interface energy includes the heat of that reaction, as far as this thin cell and short search let it go", "the search could add or remove atoms at the chemical potentials given, as if from a reservoir, and the interface energy includes what that gained; had the two crystals been their only source, with pure elements left over, the same cells would give −3.30 J/m², or less if those elements reacted in turn", "the calculated gap is 0.2 to 0.4 eV narrower than the measured one"]}, "run_times": ["structure search with the learned potential PET-MAD (70 atoms): 498 s on 16 vCPUs (AMD EPYC).", "r²SCAN relaxation in our DFT code (70 atoms): 54 s on 16 vCPUs (Intel Xeon).", "r²SCAN single point in our DFT code (70 atoms): 229 s on 16 vCPUs (AMD EPYC)."]}